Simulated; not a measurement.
{"formula": "RbBeTiTe3", "space_group": "P2_1/m", "property": "magnetic ground state among collinear orders", "method": {"name": "r²SCAN+rVV10", "program": "dft", "known_error": "On metals with no moment on V to Ni or in an f shell in our tests, it told rightly whether a magnet has a net moment or is an antiferromagnet in 4 of 7, gave moments to 7 of 18 that have no magnetic order, and made weak magnets' moments several times too large. Its competing phases and elements may have used any of our builds. Put on one zero, their energies agreed within 0.13 meV per atom in nine of ten, but about one magnetic run in fifty ended in another state."}, "notes": ["The moments are spins alone, and a site's is that within a sphere whose radius is about 0.4 of its atom's shortest bond.", "A label such as Te2 counts that element's sites, in the structure's order.", "The values with spin–orbit coupling rest on a further run, with no atom moved and the spins started along c. All the others leave it out.", "The polarisation is averaged over about 0.1 eV.", "r²SCAN+rVV10 can give a metal moments that are too large, or that the real one lacks, and can choose the wrong order."], "caution": "Some of these results are doubtful; see the notes after them.", "values": {"magnetic_order": "ferromagnetic", "kind_of_order_is_decided_in_this_method": false, "net_moment_μB_per_formula_unit": 1.0, "magnetisation_T": 0.064, "site_moments_μB": {"Ti": 0.91, "Te2": -0.06}, "spin_polarisation_at_fermi_level_percent": 100, "whole_band_gap_of_the_insulating_spin_eV": 0.82, "with_spin_orbit": {"sizes_of_spin_moments_μB": {"Ti": 0.91}, "net_spin_moment_μB_per_formula_unit": 1.0}, "without_it_on_the_same_k_points": {"sizes_of_spin_moments_μB": {"Ti": 0.91}, "net_spin_moment_μB_per_formula_unit": 1.0}, "list_of_orders": [{"order": "parallel spins", "energy_meV_per_magnetic_atom": 0}, {"order": "spins opposed in none of the Ti–Ti pairs at 3.52 Å, none at 8.26 Å and all at 8.55 Å", "energy_meV_per_magnetic_atom": 0.5}, {"order": "spins opposed in none of the Ti–Ti pairs at 3.52 Å, all at 8.26 Å and none at 8.55 Å", "energy_meV_per_magnetic_atom": 1.1}, {"order": "spins opposed in none of the Ti–Ti pairs at 3.52 Å, all at 8.26 Å and all at 8.55 Å", "energy_meV_per_magnetic_atom": 1.5}, {"order": "spins opposed in all of the Ti–Ti pairs at 3.52 Å, none at 8.26 Å and none at 8.55 Å (0.7 μB on Ti)", "energy_meV_per_magnetic_atom": 141}]}, "structure": {"cell": {"a": 9.787, "b": 4.022, "c": 10.019, "beta": 113.42}, "sites": [["Rb", "2e", 0.1943, 0.25, 0.2372], ["Be", "2e", 0.0773, 0.25, 0.596], ["Ti", "2e", 0.6417, 0.25, 0.1229], ["Te", "2e", 0.1423, 0.25, 0.8563], ["Te", "2e", 0.5296, 0.25, 0.8255], ["Te", "2e", 0.8008, 0.25, 0.4556]], "relaxed_in": "r²SCAN+rVV10", "starting_structure": "a calculated one from the Alexandria database"}, "ground_state": {"method": "r²SCAN+rVV10", "program": "dft", "energy_above_hull_meV_per_atom": 24}, "notes_on_the_results": {"notes": ["By their coarse meshes of k-points, the list's energies can be several meV off.", "The magnetic order is undecided, since the lowest states are too close to rank with confidence. One of them has opposed spins and no net moment, and the values are for another.", "This is the lowest state found from 12 collinear starts. The list's distances and energies, per Ti, are from rougher runs with fewer k-points, on the structure relaxed from parallel spins. With the full k-points, and relaxed only where that promised a gain, the best other state lies 0.4 meV per Ti higher. The list leaves out further states, from +58 up.", "It is a half-metal, with its gap in the minority spin.", "The ground state's bands, in r²SCAN+rVV10, touch or overlap only slightly, and that functional can close a real gap."]}}